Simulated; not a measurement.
{"formula": "ZnHf(SO4)3", "space_group": "R3c", "property": "effective masses", "method": {"name": "r²SCAN without spin–orbit coupling or phonons, as the bare bands' conductivity masses, averaged over each edge's carriers at 300 K", "program": "The DFT code and BoltzTraP2 26.3.1"}, "notes": ["A carrier's mass is the harmonic mean over directions.", "The distance to the next band is the least at one k-point, among the states within 0.1 eV of the edge.", "Coordinates of k are in the reciprocal axes of the conventional cell.", "The remaining notes are on the crystal's structure and ground state.", "The gap in r²SCAN is typically 20 to 30% too narrow, by our tests."], "caution": "Some of these results are doubtful; see the notes after them.", "values": {"electron_mass_mₑ": 3.8, "electron_masses_by_direction_mₑ": {"in the ab plane": 4.0, "along c": 3.6}, "electron_density_of_states_mass_mₑ": 7.2, "effective_density_of_conduction_states_at_300_K_per_cm3": 4.8e+20, "conduction_bottom_at": "zone-boundary point k = (0, 0.5, 1)", "distance_to_the_next_conduction_band_eV": 0.03, "hole_mass_mₑ": 8.1, "hole_masses_by_direction_mₑ": {"in the ab plane": 10, "along c": 5.6}, "hole_density_of_states_mass_mₑ": 12, "effective_density_of_valence_states_at_300_K_per_cm3": 1e+21, "valence_top_at": "Γ", "distance_to_the_next_valence_band_eV": 0.0}, "structure": {"cell": {"a": 8.683, "c": 22.781}, "sites": [["Zn", "6a", 0, 0, 0.0016], ["Hf", "6a", 0, 0, 0.2086], ["S", "18b", 0.0095, 0.2933, 0.1023], ["O", "18b", 0.0334, 0.2084, 0.7596], ["O", "18b", 0.0443, 0.2155, 0.0513], ["O", "18b", 0.1573, 0.4615, 0.8216], ["O", "18b", 0.1545, 0.47, 0.1139]], "relaxed_in": "r²SCAN", "starting_structure": "a calculated one from the Materials Project"}, "ground_state": {"method": "r²SCAN", "program": "dft", "energy_above_hull_meV_per_atom": 0, "magnetic_order": "none"}, "notes_on_the_results": {"notes": ["Two bands meet at the valence top.", "With spin–orbit coupling the conduction bottom is at Γ, so the electrons' masses may differ from these."], "on_the_method": {"known_error": "We have no test on bands as narrow as its electrons' and holes', whose masses depend strongly on the functional, and whose real carriers often hop as small polarons."}}, "run_times": {"this_property": ["r²SCAN single point with band energies, 5 runs (34 atoms, 25 k-points): from 16 s (bands at 19 k-points) to 2.9 min (bands at 320 k-points) on 16 vCPUs (AMD EPYC), summing to 8.6 min.", "r²SCAN single point with band energies (34 atoms, 25 k-points, bands at 1 k-point): 17 s on 4 vCPUs (AMD EPYC).", "BoltzTraP2, band interpolation and Boltzmann transport (34 atoms, 14 bands, 263 irreducible k-points): 5 s on 4 vCPUs (AMD EPYC).", "Together these used 2.3 vCPU-hours."]}}